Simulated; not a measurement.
{"formula": "Mg5In4Ga2", "space_group": "Pbam", "property": "electric field gradients and quadrupole couplings", "method": {"name": "r²SCAN", "program": "dft", "known_error": "In our tests on 74 crystals, 83 quadrupole couplings of various elements lay typically 10% from the measured ones, and within 25% four times in five, though small ones can be far off."}, "notes": ["The gradients are for atoms at rest. Vzz is the tensor's principal value of largest size. A coupling is the size of eQVzz/h, for the isotope's tabulated quadrupole moment Q (Stone, IAEA, INDC(NDS)-0833, 2021). A site's number counts its element's sites in the structure's order.", "Spin–orbit coupling is left out, which can move the gradients at and beside In. In our tests it moved some heavy elements' by next to nothing, and Bi's in Bi₂Se₃ by over half."], "caution": "Some of these results are doubtful; see the notes after them.", "structure": {"cell": {"a": 6.974, "b": 16.079, "c": 4.287}, "sites": [["Mg", "2a", 0, 0, 0], ["Mg", "4g", 0.1039, 0.4113, 0], ["Mg", "4g", 0.2315, 0.2134, 0], ["In", "4h", 0.0912, 0.8622, 0.5], ["In", "4h", 0.2012, 0.5524, 0.5], ["Ga", "4h", 0.0269, 0.3011, 0.5]], "relaxed_in": "r²SCAN", "starting_structure": "a calculated one from the Alexandria database"}, "values": {"sites": {"Mg1": {"Vzz_1e21_V_per_m2": -0.5, "asymmetry": 0.0, "isotope": "25Mg", "quadrupole_coupling_size_MHz": 2.43, "highest_NQR_line_MHz": 0.728}, "Mg2": {"Vzz_1e21_V_per_m2": 0.27, "asymmetry": 0.29, "isotope": "25Mg", "quadrupole_coupling_size_MHz": 1.29, "highest_NQR_line_MHz": 0.38}, "Mg3": {"Vzz_1e21_V_per_m2": 0.94, "asymmetry": 0.32, "isotope": "25Mg", "quadrupole_coupling_size_MHz": 4.51, "highest_NQR_line_MHz": 1.33}, "In1": {"Vzz_1e21_V_per_m2": 3.08, "asymmetry": 0.8, "isotope": "115In", "quadrupole_coupling_size_MHz": 57.6, "highest_NQR_line_MHz": 9.09}, "In2": {"Vzz_1e21_V_per_m2": 4.18, "asymmetry": 0.16, "isotope": "115In", "quadrupole_coupling_size_MHz": 78.0, "highest_NQR_line_MHz": 13.0}, "Ga": {"Vzz_1e21_V_per_m2": 3.14, "asymmetry": 0.72, "Vzz_axis": "along a", "isotope": "69Ga", "quadrupole_coupling_size_MHz": 13.0, "highest_NQR_line_MHz": 7.03}}}, "ground_state": {"method": "r²SCAN", "program": "dft", "energy_above_hull_meV_per_atom": 32, "magnetic_order": "none"}, "notes_on_the_results": {"notes": ["At Ga, a coarser mesh of k-points changes the gradient by 7%.", "By Löwdin's projections, Ga's p orbital along the axis of Vzz holds 0.85 electrons, and the two across it 1.04 each on average. These counts move charge from anions to cations, so they compare only between sites with like neighbours, and to about 0.03 electron. In our tests an imbalance of under 0.2 electron followed the gradient poorly.", "At Mg1, Mg2, Mg3, In1 and In2, a coarser mesh of k-points may change the gradient by up to a quarter, or by 0.04 × 10²¹ V/m² where it is small."]}, "run_times": {"this_property": ["r²SCAN single point with electric field gradients, 2 runs (22 atoms): 19 s (396 k-points) and 26 s (216 k-points) on 16 vCPUs.", "r²SCAN single point (22 atoms, 216 k-points): 45 s on 16 vCPUs (Intel Xeon).", "Together these used 24 vCPU-minutes."]}}